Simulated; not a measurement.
{"material": "amorphous Si₆₈B₂₀Al₁₂ oxide", "family": "silicate glasses and oxynitrides", "design": {"base": "Si", "second": "B", "second_percent": 20, "third": "Al", "third_percent": 12, "fourth": null, "fourth_percent": 0, "nitrogen": 0}, "nominal_atomic_percent": {"Al": 4.23, "B": 7.04, "O": 64.79, "Si": 23.94}, "method": "One cell of this glass, which learned potentials quenched from the melt and DFT then relaxed. One cell's values scatter about the glass's. Springs kept the hot anions from pairing. So fast a quench leaves more disorder than a real glass has, and the composition may really crystallise or unmix. VASP then calculated the cells in r²SCAN+rVV10 at one k-point, without spin. A cell counts as relaxed if no force is over 0.15 eV/Å. A learned potential proposes how the ions follow a strain or a field, and directions in which it slides are pinned. That can leave one cell's modulus a fifth too high. The moduli are Voigt's averages, an upper bound. Neighbours are counted within 1.32 times the cation's usual distance to its three nearest anions, and their means are over the cations. The mean bond length averages each kind of bond's median. The formation energy is from the elements' crystals and molecules, whose runs had their own cutoff and k-meshes, with no correction. The electrons' responses are plain r²SCAN's. The spectrum is of independent electrons on a finer mesh, with the empty bands raised by HSE06's shift. Tauc's line is fitted where α is 30,000 to 200,000 per cm, and no gap is given where it ends well below the cells' lowest transitions. The index is at 633 nm, from ε∞ in a finite field, with that spectrum's dispersion.", "check_against_measurements": {"summary": "Against measurements on dense films and bulk glasses of oxides and oxynitrides, this method's mean error, and its root-mean-square error in a change, were: density 1% low and 5% (45 cases); Young's modulus 18% low and 21% (29 cases); index 1% high and 3% (34 cases); dielectric constant κ 3% low and 37% (76 cases); Tauc gap 13% low and 23% (31 cases, and 1 with no value). Over amorphous materials of all sorts, they were 1% high and 2% for 50 bond lengths, and 1% high and 13% for 53 coordination numbers. No formation energy or thermal conductivity was compared.", "properties": {"density": {"bar": "met", "least_change_taken_as_resolved": "12%"}, "Young's modulus": {"bar": "missed, with an error in a change of 21% (23% among films), against a bar of 11% and 64% for predicting no change", "least_change_taken_as_resolved": "26%"}, "refractive index": {"bar": "missed, with an error in a change of 4.1% among films, against a bar of 3.5% and 19% for predicting no change", "least_change_taken_as_resolved": "7%"}, "dielectric constant κ": {"bar": "missed, with an error in a change of 37% (45% among films), against a bar of 15% and 90% for predicting no change", "least_change_taken_as_resolved": "57%"}, "Tauc gap": {"bar": "missed, with an error in a change of 23%, against a bar of 9% and 39% for predicting no change", "least_change_taken_as_resolved": "26%"}, "mean bond length": {"bar": "missed, with an error in a change of 2.7% among films, against a bar of 2% and 22% for predicting no change", "least_change_taken_as_resolved": "4%"}, "mean coordination number": {"bar": "missed, with an error in a change of 13% (15% among films), against a bar of 10% and 69% for predicting no change", "least_change_taken_as_resolved": "17%"}}}, "caution": "Some of these results are doubtful; see the notes after them.", "atoms_in_the_cell": {"Al": 4, "B": 8, "O": 66, "Si": 24}, "density_g_per_cm3": 2.177, "youngs_modulus_gpa": 56.286, "mean_coordination": 3.778, "mean_bond_length_angstrom": 1.591, "formation_energy_ev_per_atom": -2.877, "static_dielectric_constant": 4.083, "refractive_index": 1.475, "tauc_gap_ev": 7.422, "bulk_modulus_gpa": 41.112, "shear_modulus_gpa": 22.128, "electronic_dielectric_constant": 2.153, "hse06_gap_between_levels_at_gamma_ev": 6.012, "failures": [], "structure_from_the_learned_potential": {"cubic_cell_side_angstrom": 11.377, "positions_angstrom": {"Al": [[3.154, 5.698, 6.77], [9.494, 7.435, 7.069], [9.326, 7.909, 4.321], [4.297, 8.831, 2.082]], "B": [[3.735, 1.864, 3.193], [5.259, 11.289, 2.844], [0.478, 6.323, 7.021], [9.737, 0.74, 1.096], [2.801, 10.454, 6.404], [6.833, 7.314, 5.851], [6.428, 5.2, 2.82], [8.774, 1.345, 3.473]], "O": [[6.134, 5.879, 9.407], [1.43, 5.546, 6.536], [3.927, 5.913, 5.262], [0.886, 3.778, 8.781], [9.886, 4.385, 3.718], [5.207, 3.32, 9.407], [11.25, 10.353, 9.785], [4.116, 10.182, 9.823], [8.094, 2.53, 3.551], [10.0, 9.068, 7.934], [10.069, 8.061, 10.391], [8.282, 8.885, 3.408], [6.375, 0.363, 5.737], [2.13, 9.528, 7.12], [9.728, 3.354, 8.415], [2.145, 11.355, 5.566], [3.418, 8.736, 0.594], [4.828, 1.756, 7.241], [6.327, 7.266, 7.122], [4.213, 10.546, 2.591], [8.642, 10.217, 9.84], [5.214, 5.712, 3.005], [10.511, 6.104, 6.81], [6.064, 7.422, 4.776], [6.585, 10.983, 2.821], [8.188, 9.825, 1.046], [7.289, 4.979, 3.888], [10.993, 0.41, 0.652], [7.259, 4.002, 7.962], [8.678, 0.825, 0.211], [9.542, 0.94, 2.427], [8.241, 7.3, 5.746], [9.132, 3.773, 1.216], [8.395, 7.037, 8.702], [6.028, 8.566, 1.907], [7.438, 3.875, 10.582], [10.455, 5.625, 9.551], [0.742, 7.463, 7.793], [8.674, 3.859, 5.862], [3.367, 7.161, 7.758], [2.641, 2.497, 3.217], [4.15, 10.597, 6.484], [8.272, 1.651, 7.063], [0.698, 1.357, 9.786], [10.971, 3.53, 10.926], [6.242, 8.569, 9.43], [10.582, 6.878, 3.703], [10.247, 8.722, 5.601], [3.787, 7.857, 3.414], [8.8, 0.574, 4.593], [11.002, 11.242, 6.265], [8.5, 10.489, 6.596], [6.791, 4.888, 1.54], [6.39, 10.906, 10.793], [6.036, 10.939, 8.212], [3.768, 4.193, 7.394], [2.983, 2.16, 8.965], [1.07, 1.783, 7.165], [0.985, 4.53, 3.832], [8.528, 6.098, 11.318], [1.963, 10.816, 11.199], [0.245, 2.788, 2.041], [11.194, 5.311, 1.653], [2.104, 8.635, 9.641], [0.551, 1.861, 4.586], [4.891, 1.348, 3.155]], "Si": [[1.014, 2.952, 3.472], [6.477, 4.278, 9.347], [10.001, 9.432, 9.556], [1.425, 2.255, 8.665], [5.683, 10.115, 9.553], [6.661, 7.214, 8.682], [0.842, 0.877, 5.871], [9.364, 6.659, 10.075], [8.52, 3.226, 7.333], [2.18, 8.169, 8.088], [11.052, 5.42, 3.298], [2.903, 9.544, 10.717], [5.294, 0.249, 6.948], [4.195, 2.917, 8.198], [0.563, 0.077, 10.746], [4.657, 6.753, 4.16], [10.811, 4.061, 9.397], [7.945, 10.813, 11.181], [7.243, 9.484, 2.342], [7.975, 4.648, 0.51], [10.029, 10.015, 6.516], [7.955, 0.499, 5.972], [10.756, 3.841, 1.106], [8.46, 3.939, 4.266]]}}, "structure_relaxed_by_dft": {"cubic_cell_side_angstrom": 11.365, "positions_angstrom": {"Al": [[3.147, 5.684, 6.765], [9.489, 7.428, 7.061], [9.321, 7.902, 4.318], [4.293, 8.834, 2.091]], "B": [[3.748, 1.868, 3.187], [5.277, 11.286, 2.843], [0.465, 6.288, 7.006], [9.719, 0.752, 1.089], [2.777, 10.429, 6.4], [6.823, 7.32, 5.851], [6.438, 5.207, 2.822], [8.756, 1.355, 3.462]], "O": [[6.128, 5.867, 9.401], [1.426, 5.52, 6.518], [3.934, 5.904, 5.267], [0.897, 3.791, 8.766], [9.904, 4.358, 3.712], [5.23, 3.293, 9.387], [11.23, 10.361, 9.756], [4.094, 10.158, 9.798], [8.072, 2.541, 3.532], [9.982, 9.055, 7.926], [10.066, 8.059, 10.384], [8.281, 8.883, 3.409], [6.356, 0.338, 5.718], [2.106, 9.509, 7.13], [9.732, 3.321, 8.401], [2.117, 11.32, 5.554], [3.414, 8.739, 0.605], [4.814, 1.748, 7.217], [6.316, 7.265, 7.123], [4.225, 10.543, 2.603], [8.621, 10.203, 9.825], [5.218, 5.71, 3.014], [10.483, 6.073, 6.799], [6.054, 7.432, 4.774], [6.604, 10.982, 2.815], [8.181, 9.807, 1.032], [7.314, 5.005, 3.881], [10.974, 0.425, 0.635], [7.275, 4.024, 7.947], [8.653, 0.831, 0.204], [9.521, 0.945, 2.417], [8.231, 7.312, 5.75], [9.134, 3.761, 1.215], [8.382, 7.04, 8.703], [6.021, 8.563, 1.911], [7.45, 3.875, 10.567], [10.426, 5.613, 9.531], [0.72, 7.432, 7.79], [8.683, 3.837, 5.849], [3.345, 7.143, 7.759], [2.646, 2.483, 3.207], [4.126, 10.58, 6.478], [8.237, 1.64, 7.068], [0.695, 1.369, 9.764], [10.965, 3.528, 10.91], [6.231, 8.56, 9.435], [10.571, 6.863, 3.715], [10.243, 8.715, 5.597], [3.778, 7.858, 3.42], [8.785, 0.593, 4.594], [10.973, 11.253, 6.286], [8.482, 10.466, 6.582], [6.79, 4.883, 1.54], [6.368, 10.896, 10.786], [6.021, 10.925, 8.201], [3.771, 4.193, 7.401], [2.99, 2.159, 8.966], [1.099, 1.789, 7.15], [1.01, 4.525, 3.822], [8.528, 6.095, 11.322], [1.953, 10.808, 11.176], [0.253, 2.78, 2.033], [11.187, 5.311, 1.649], [2.08, 8.61, 9.647], [0.543, 1.863, 4.582], [4.903, 1.353, 3.153]], "Si": [[1.018, 2.944, 3.463], [6.487, 4.27, 9.334], [9.987, 9.428, 9.545], [1.433, 2.265, 8.652], [5.666, 10.105, 9.545], [6.651, 7.208, 8.682], [0.834, 0.881, 5.866], [9.357, 6.656, 10.074], [8.521, 3.214, 7.321], [2.155, 8.149, 8.091], [11.058, 5.413, 3.296], [2.887, 9.531, 10.709], [5.277, 0.236, 6.931], [4.2, 2.905, 8.188], [0.556, 0.091, 10.724], [4.654, 6.753, 4.161], [10.804, 4.051, 9.381], [7.926, 10.807, 11.166], [7.246, 9.477, 2.339], [7.977, 4.639, 0.515], [10.016, 10.007, 6.514], [7.936, 0.493, 5.965], [10.758, 3.839, 1.101], [8.465, 3.938, 4.256]]}}, "notes_on_the_results": {"known_limit": "Over the 6 cells of amorphous Si₆₈B₂₀Al₁₂ oxide, 3 of the 42 B atoms have only two neighbours. The learned potential's fast quench often leaves such atoms, so boron's coordination here, and the properties that depend on it, needn't be a real glass's."}, "run_times": ["melt and quench on the learned potential PET-MAD-S 1.6 (with VASP's single points, to correct its pressure), 6 runs (97 to 102 atoms): 2,914 to 9,785 s each on 4 vCPUs (AMD EPYC, Intel Xeon).", "r²SCAN+rVV10 relaxation in VASP, 6 runs (97 to 102 atoms): 234 to 694 s each on 16 vCPUs (AMD EPYC, Intel Xeon).", "r²SCAN response to a field in VASP, 4 runs (97 to 102 atoms): 774 to 1,760 s each on 16 vCPUs (AMD EPYC, Intel Xeon).", "r²SCAN+rVV10 force constants in VASP, 4 runs (97 to 102 atoms): 660 to 784 s each on 16 vCPUs (AMD EPYC, Intel Xeon).", "r²SCAN+rVV10 elastic constants in VASP, 6 runs (97 to 102 atoms): 693 to 1,325 s each on 16 vCPUs (AMD EPYC, Intel Xeon).", "HSE06 levels in VASP, 4 runs (97 to 102 atoms): 106 to 163 s each on 16 vCPUs (AMD EPYC, Intel Xeon).", "r²SCAN optical spectrum in VASP, 4 runs (97 to 102 atoms): 381 to 656 s each on 16 vCPUs (AMD EPYC, Intel Xeon).", "r²SCAN response to a field in VASP (again, by damped steps, as the Born charges had missed their sum rule), 3 runs (97 to 102 atoms): 944 to 2,067 s each on 16 vCPUs (AMD EPYC, Intel Xeon)."]}